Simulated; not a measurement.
{"material": "amorphous P₀.₆Ga₀.₄O₂.₁ on 4H-SiC", "family": "amorphous insulators on GaN and silicon carbide", "design": {"channel": "4H-SiC", "host": "P", "guest": "Ga", "share": 0.4, "nitrogen": 0}, "what": "one periodic stack of amorphous P₀.₆Ga₀.₄O₂.₁ and 4H-SiC(0001), with two interfaces", "formula": "Ga14C120H24O83P20Si120", "method": "Quenched from the melt with the learned potential PET-MAD, and partly relaxed in r²SCAN with the channel's inner planes held. The barriers use this stack's line-up, HSE06 edges for the channel, and dielectric-dependent PBE0 edges for the vibrating glass. The channel is two mirrored halves, whose backs are capped with hydrogen and face each other across a gap.", "check_against_measurements": {"summary": "Barriers for holes were compared with 18 photoemission values from three groups, mostly of simple oxides on GaN. A change of insulator within one group's values was 0.63 eV off, against 1.03 eV for predicting no change, but among the metal oxides alone it was hardly better than predicting no change. Barriers for electrons failed the same check (1.6 eV off, no better than no change), and oxynitrides, the interface's own dipole and the other properties are unchecked.", "properties": {"barrier for holes": {"bar": "missed, with an error in a change of 0.63 eV, where 0.5 was allowed and predicting no change gives 1.03", "least_change_taken_as_resolved": "0.65 eV"}}, "failed": {"barrier for electrons": "an error in a change of 1.63 eV, against a bar of 0.50 and 1.60 for predicting no change"}}, "known_limit": "Against 12 measured cases on GaN and SiC, ten of this method's conduction edges were within about 0.8 eV, as often high as low. MgO's was about 3 eV too low, and that of an oxide of Al and Ti 1.5 eV too high. So a change in the barrier for electrons between insulators was no better than predicting none.", "caveats": ["By our own rule, a cell is partly crystallised if its cations' strongest Bragg peak is over half a perfect crystal's. Glassy ones have 0.15 to 0.4 of it, and some lie between.", "The hybrid's gaps of these glasses can miss those of real films by about 2 eV either way. Silica's is 9.9 eV against a measured 8.9 (Afanas'ev and Stesmans, 2000), and MgO's barriers on GaN are 2.3 eV for holes and 0.1 for electrons, against a measured 1.2 and 2.8 (Supardan and colleagues, 2019)."], "quench_ps": 13.8, "partly_crystallised": false, "strongest_bragg_peak_of_the_cations": 0.23, "barriers_ev": {"electrons": 3.446, "holes": 1.727}, "r2scan_gap_at_one_k_point_ev": 1.035, "largest_force_left_ev_angstrom": 0.126, "structure_from_learned_potential": {"lattice_angstrom": [[9.228, 5.328, 0.0], [-9.228, 5.328, 0.0], [0.0, 0.0, 48.003]], "sites_fractional": [["Si", 0.9998, 0.5066, 0.5704], ["Si", 0.1671, 0.8355, 0.5687], ["Si", 0.9996, 0.0013, 0.5696], ["Si", 0.1697, 0.3394, 0.5713], ["Si", 0.3361, 0.6685, 0.5711], ["Si", 0.331, 0.1684, 0.5697], ["Si", 0.4984, 0.5019, 0.5717], ["Si", 0.6691, 0.8372, 0.5691], ["Si", 0.4983, 0.0005, 0.57], ["Si", 0.6601, 0.3288, 0.5727], ["Si", 0.8356, 0.6691, 0.5688], ["Si", 0.8408, 0.172, 0.5725], ["C", 0.1693, 0.6688, 0.5577], ["C", 0.3331, 0.0013, 0.557], ["C", 0.1642, 0.1697, 0.5579], ["C", 0.3336, 0.5027, 0.5577], ["C", 0.5005, 0.8347, 0.5578], ["C", 0.4996, 0.3357, 0.5579], ["C", 0.6682, 0.6688, 0.5581], ["C", 0.8349, 0.0034, 0.5574], ["C", 0.669, 0.167, 0.559], ["C", 0.8293, 0.4982, 0.5584], ["C", 0.001, 0.8362, 0.5565], ["C", 0.0028, 0.3402, 0.5586], ["Si", 0.1674, 0.6665, 0.5182], ["Si", 0.3335, 0.0003, 0.5179], ["Si", 0.1662, 0.1675, 0.5183], ["Si", 0.3329, 0.5001, 0.5185], ["Si", 0.4999, 0.8335, 0.5182], ["Si", 0.5002, 0.334, 0.5187], ["Si", 0.6668, 0.6666, 0.5183], ["Si", 0.8335, 0.0009, 0.5182], ["Si", 0.6674, 0.1669, 0.519], ["Si", 0.8318, 0.4987, 0.5185], ["Si", 0.0002, 0.8342, 0.5176], ["Si", 0.0005, 0.3348, 0.5188], ["C", 0.1667, 0.5, 0.5054], ["C", 0.3333, 0.8333, 0.5054], ["C", 0.1667, 1.0, 0.5054], ["C", 0.3333, 0.3333, 0.5054], ["C", 0.5, 0.6667, 0.5054], ["C", 0.5, 0.1667, 0.5054], ["C", 0.6667, 0.5, 0.5054], ["C", 0.8333, 0.8333, 0.5054], ["C", 0.6667, 1.0, 0.5054], ["C", 0.8333, 0.3333, 0.5054], ["C", 0.0, 0.6667, 0.5054], ["C", 0.0, 0.1667, 0.5054], ["Si", 0.1667, 0.5, 0.466], ["Si", 0.3333, 0.8333, 0.466], ["Si", 0.1667, 1.0, 0.466], ["Si", 0.3333, 0.3333, 0.466], ["Si", 0.5, 0.6667, 0.466], ["Si", 0.5, 0.1667, 0.466], ["Si", 0.6667, 0.5, 0.466], ["Si", 0.8333, 0.8333, 0.466], ["Si", 0.6667, 1.0, 0.466], ["Si", 0.8333, 0.3333, 0.466], ["Si", 0.0, 0.6667, 0.466], ["Si", 0.0, 0.1667, 0.466], ["C", 0.1667, 0.6667, 0.4528], ["C", 0.3333, 0.0, 0.4528], ["C", 0.1667, 0.1667, 0.4528], ["C", 0.3333, 0.5, 0.4528], ["C", 0.5, 0.8333, 0.4528], ["C", 0.5, 0.3333, 0.4528], ["C", 0.6667, 0.6667, 0.4528], ["C", 0.8333, 0.0, 0.4528], ["C", 0.6667, 0.1667, 0.4528], ["C", 0.8333, 0.5, 0.4528], ["C", 0.0, 0.8333, 0.4528], ["C", 0.0, 0.3333, 0.4528], ["Si", 0.1667, 0.6667, 0.4135], ["Si", 0.3333, 0.0, 0.4135], ["Si", 0.1667, 0.1667, 0.4135], ["Si", 0.3333, 0.5, 0.4135], ["Si", 0.5, 0.8333, 0.4135], ["Si", 0.5, 0.3333, 0.4135], ["Si", 0.6667, 0.6667, 0.4135], ["Si", 0.8333, 0.0, 0.4135], ["Si", 0.6667, 0.1667, 0.4135], ["Si", 0.8333, 0.5, 0.4135], ["Si", 0.0, 0.8333, 0.4135], ["Si", 0.0, 0.3333, 0.4135], ["C", 1.0, 0.5, 0.4005], ["C", 0.1667, 0.8333, 0.4005], ["C", 0.0, 0.0, 0.4005], ["C", 0.1667, 0.3333, 0.4005], ["C", 0.3333, 0.6667, 0.4005], ["C", 0.3333, 0.1667, 0.4005], ["C", 0.5, 0.5, 0.4005], ["C", 0.6667, 0.8333, 0.4005], ["C", 0.5, 1.0, 0.4005], ["C", 0.6667, 0.3333, 0.4005], ["C", 0.8333, 0.6667, 0.4005], ["C", 0.8333, 0.1667, 0.4005], ["Si", 1.0, 0.5, 0.3611], ["Si", 0.1667, 0.8333, 0.3611], ["Si", 0.0, 0.0, 0.3611], ["Si", 0.1667, 0.3333, 0.3611], ["Si", 0.3333, 0.6667, 0.3611], ["Si", 0.3333, 0.1667, 0.3611], ["Si", 0.5, 0.5, 0.3611], ["Si", 0.6667, 0.8333, 0.3611], ["Si", 0.5, 1.0, 0.3611], ["Si", 0.6667, 0.3333, 0.3611], ["Si", 0.8333, 0.6667, 0.3611], ["Si", 0.8333, 0.1667, 0.3611], ["C", 0.1667, 0.6667, 0.3479], ["C", 0.3333, 0.0, 0.3479], ["C", 0.1667, 0.1667, 0.3479], ["C", 0.3333, 0.5, 0.3479], ["C", 0.5, 0.8333, 0.3479], ["C", 0.5, 0.3333, 0.3479], ["C", 0.6667, 0.6667, 0.3479], ["C", 0.8333, 0.0, 0.3479], ["C", 0.6667, 0.1667, 0.3479], ["C", 0.8333, 0.5, 0.3479], ["C", 0.0, 0.8333, 0.3479], ["C", 0.0, 0.3333, 0.3479], ["H", 0.1667, 0.6667, 0.3256], ["H", 0.3333, 0.0, 0.3256], ["H", 0.1667, 0.1667, 0.3256], ["H", 0.3333, 0.5, 0.3256], ["H", 0.5, 0.8333, 0.3256], ["H", 0.5, 0.3333, 0.3256], ["H", 0.6667, 0.6667, 0.3256], ["H", 0.8333, 0.0, 0.3256], ["H", 0.6667, 0.1667, 0.3256], ["H", 0.8333, 0.5, 0.3256], ["H", 0.0, 0.8333, 0.3256], ["H", 0.0, 0.3333, 0.3256], ["Si", 0.9999, 0.504, 0.0004], ["Si", 0.1618, 0.8302, 0.0003], ["Si", 0.9995, 0.002, 0.0013], ["Si", 0.1673, 0.3353, 0.999], ["Si", 0.3358, 0.6722, 0.9991], ["Si", 0.3385, 0.1714, 0.0], ["Si", 0.5017, 0.4966, 0.0001], ["Si", 0.6763, 0.8378, 0.001], ["Si", 0.4977, 0.9935, 0.9979], ["Si", 0.6634, 0.3331, 0.0006], ["Si", 0.8365, 0.6663, 0.0003], ["Si", 0.8332, 0.1618, 0.0003], ["C", 0.1685, 0.6676, 0.0135], ["C", 0.3326, 0.9988, 0.0113], ["C", 0.1694, 0.1694, 0.0122], ["C", 0.3348, 0.5025, 0.0113], ["C", 0.5042, 0.8336, 0.0125], ["C", 0.5003, 0.3333, 0.015], ["C", 0.6683, 0.6657, 0.0121], ["C", 0.8362, 0.002, 0.0156], ["C", 0.6646, 0.164, 0.0112], ["C", 0.832, 0.4984, 0.0135], ["C", 0.9995, 0.8347, 0.0137], ["C", 0.9996, 0.3345, 0.0116], ["Si", 0.1672, 0.6669, 0.0526], ["Si", 0.3334, 0.9998, 0.0518], ["Si", 0.1674, 0.1675, 0.0522], ["Si", 0.3335, 0.5006, 0.0519], ["Si", 0.5007, 0.8336, 0.0522], ["Si", 0.5, 0.3334, 0.0532], ["Si", 0.667, 0.6663, 0.0523], ["Si", 0.8337, 0.0003, 0.0536], ["Si", 0.6658, 0.1656, 0.0519], ["Si", 0.8329, 0.4996, 0.0527], ["Si", 0.9998, 0.8335, 0.0528], ["Si", 1.0, 0.3336, 0.052], ["C", 0.1667, 0.5, 0.0655], ["C", 0.3333, 0.8333, 0.0655], ["C", 0.1667, 1.0, 0.0655], ["C", 0.3333, 0.3333, 0.0655], ["C", 0.5, 0.6667, 0.0655], ["C", 0.5, 0.1667, 0.0655], ["C", 0.6667, 0.5, 0.0655], ["C", 0.8333, 0.8333, 0.0655], ["C", 0.6667, 1.0, 0.0655], ["C", 0.8333, 0.3333, 0.0655], ["C", 0.0, 0.6667, 0.0655], ["C", 0.0, 0.1667, 0.0655], ["Si", 0.1667, 0.5, 0.1049], ["Si", 0.3333, 0.8333, 0.1049], ["Si", 0.1667, 1.0, 0.1049], ["Si", 0.3333, 0.3333, 0.1049], ["Si", 0.5, 0.6667, 0.1049], ["Si", 0.5, 0.1667, 0.1049], ["Si", 0.6667, 0.5, 0.1049], ["Si", 0.8333, 0.8333, 0.1049], ["Si", 0.6667, 1.0, 0.1049], ["Si", 0.8333, 0.3333, 0.1049], ["Si", 0.0, 0.6667, 0.1049], ["Si", 0.0, 0.1667, 0.1049], ["C", 0.1667, 0.6667, 0.118], ["C", 0.3333, 0.0, 0.118], ["C", 0.1667, 0.1667, 0.118], ["C", 0.3333, 0.5, 0.118], ["C", 0.5, 0.8333, 0.118], ["C", 0.5, 0.3333, 0.118], ["C", 0.6667, 0.6667, 0.118], ["C", 0.8333, 0.0, 0.118], ["C", 0.6667, 0.1667, 0.118], ["C", 0.8333, 0.5, 0.118], ["C", 0.0, 0.8333, 0.118], ["C", 0.0, 0.3333, 0.118], ["Si", 0.1667, 0.6667, 0.1574], ["Si", 0.3333, 0.0, 0.1574], ["Si", 0.1667, 0.1667, 0.1574], ["Si", 0.3333, 0.5, 0.1574], ["Si", 0.5, 0.8333, 0.1574], ["Si", 0.5, 0.3333, 0.1574], ["Si", 0.6667, 0.6667, 0.1574], ["Si", 0.8333, 0.0, 0.1574], ["Si", 0.6667, 0.1667, 0.1574], ["Si", 0.8333, 0.5, 0.1574], ["Si", 0.0, 0.8333, 0.1574], ["Si", 0.0, 0.3333, 0.1574], ["C", 1.0, 0.5, 0.1704], ["C", 0.1667, 0.8333, 0.1704], ["C", 0.0, 0.0, 0.1704], ["C", 0.1667, 0.3333, 0.1704], ["C", 0.3333, 0.6667, 0.1704], ["C", 0.3333, 0.1667, 0.1704], ["C", 0.5, 0.5, 0.1704], ["C", 0.6667, 0.8333, 0.1704], ["C", 0.5, 1.0, 0.1704], ["C", 0.6667, 0.3333, 0.1704], ["C", 0.8333, 0.6667, 0.1704], ["C", 0.8333, 0.1667, 0.1704], ["Si", 1.0, 0.5, 0.2098], ["Si", 0.1667, 0.8333, 0.2098], ["Si", 0.0, 0.0, 0.2098], ["Si", 0.1667, 0.3333, 0.2098], ["Si", 0.3333, 0.6667, 0.2098], ["Si", 0.3333, 0.1667, 0.2098], ["Si", 0.5, 0.5, 0.2098], ["Si", 0.6667, 0.8333, 0.2098], ["Si", 0.5, 1.0, 0.2098], ["Si", 0.6667, 0.3333, 0.2098], ["Si", 0.8333, 0.6667, 0.2098], ["Si", 0.8333, 0.1667, 0.2098], ["C", 0.1667, 0.6667, 0.2229], ["C", 0.3333, 0.0, 0.2229], ["C", 0.1667, 0.1667, 0.2229], ["C", 0.3333, 0.5, 0.2229], ["C", 0.5, 0.8333, 0.2229], ["C", 0.5, 0.3333, 0.2229], ["C", 0.6667, 0.6667, 0.2229], ["C", 0.8333, 0.0, 0.2229], ["C", 0.6667, 0.1667, 0.2229], ["C", 0.8333, 0.5, 0.2229], ["C", 0.0, 0.8333, 0.2229], ["C", 0.0, 0.3333, 0.2229], ["H", 0.1667, 0.6667, 0.2452], ["H", 0.3333, 0.0, 0.2452], ["H", 0.1667, 0.1667, 0.2452], ["H", 0.3333, 0.5, 0.2452], ["H", 0.5, 0.8333, 0.2452], ["H", 0.5, 0.3333, 0.2452], ["H", 0.6667, 0.6667, 0.2452], ["H", 0.8333, 0.0, 0.2452], ["H", 0.6667, 0.1667, 0.2452], ["H", 0.8333, 0.5, 0.2452], ["H", 0.0, 0.8333, 0.2452], ["H", 0.0, 0.3333, 0.2452], ["O", 0.006, 0.6992, 0.6473], ["O", 0.6983, 0.945, 0.8737], ["P", 0.3026, 0.2249, 0.6615], ["O", 0.8877, 0.4503, 0.846], ["P", 0.8438, 0.0005, 0.9525], ["O", 0.3911, 0.3806, 0.6523], ["O", 0.3272, 0.1416, 0.7897], ["Ga", 0.2926, 0.2688, 0.7716], ["O", 0.6404, 0.3056, 0.6064], ["O", 0.262, 0.9905, 0.8933], ["P", 0.3222, 0.8953, 0.8923], ["O", 0.7556, 0.1435, 0.6837], ["O", 0.5518, 0.622, 0.7868], ["O", 0.0635, 0.629, 0.7372], ["P", 0.9862, 0.1971, 0.7567], ["O", 0.3841, 0.1411, 0.6553], ["O", 0.3692, 0.6437, 0.8179], ["O", 0.8537, 0.0287, 0.6492], ["O", 0.0212, 0.3433, 0.9238], ["Ga", 0.9056, 0.9547, 0.7991], ["Ga", 0.8663, 0.2694, 0.7117], ["O", 0.9235, 0.9099, 0.8733], ["O", 0.998, 0.6645, 0.9219], ["O", 0.809, 0.9495, 0.8297], ["P", 0.6624, 0.6897, 0.7616], ["O", 0.8013, 0.8122, 0.7731], ["Ga", 0.2914, 0.9212, 0.7342], ["O", 0.1315, 0.804, 0.9665], ["O", 0.6111, 0.6072, 0.6936], ["P", 0.0491, 0.6855, 0.7086], ["O", 0.481, 0.9639, 0.9639], ["O", 0.3518, 0.6756, 0.6061], ["O", 0.1287, 0.6347, 0.6869], ["O", 0.4068, 0.8546, 0.7241], ["P", 0.724, 0.012, 0.6673], ["O", 0.3228, 0.6059, 0.7663], ["O", 0.3349, 0.6932, 0.9649], ["P", 0.858, 0.9875, 0.861], ["O", 0.6809, 0.1518, 0.8523], ["O", 0.8726, 0.1807, 0.6057], ["P", 0.9972, 0.6666, 0.9518], ["O", 0.8518, 0.0067, 0.9228], ["O", 0.7164, 0.8612, 0.9678], ["O", 0.4018, 0.1148, 0.7263], ["P", 0.1653, 0.3866, 0.934], ["O", 0.8833, 0.1319, 0.7314], ["Ga", 0.4734, 0.1568, 0.6215], ["O", 0.3091, 0.4649, 0.922], ["O", 0.3136, 0.4075, 0.796], ["P", 0.0072, 0.6841, 0.6175], ["O", 0.4806, 0.9887, 0.6047], ["P", 0.421, 0.2567, 0.7165], ["O", 0.5087, 0.6873, 0.6517], ["Ga", 0.4017, 0.6924, 0.733], ["O", 0.9904, 0.9975, 0.6049], ["O", 0.8945, 0.4936, 0.7932], ["O", 0.5025, 0.8985, 0.8386], ["P", 0.5047, 0.3352, 0.9517], ["O", 0.1224, 0.1856, 0.7517], ["O", 0.8329, 0.1317, 0.9668], ["Ga", 0.3015, 0.773, 0.8336], ["O", 0.1448, 0.1566, 0.6519], ["O", 0.6712, 0.8436, 0.6041], ["O", 0.6395, 0.3337, 0.9667], ["P", 0.2219, 0.9773, 0.7951], ["O", 0.7658, 0.7366, 0.6533], ["O", 0.3233, 0.155, 0.6028], ["O", 0.8022, 0.3793, 0.7299], ["O", 0.8674, 0.69, 0.6039], ["P", 0.1734, 0.5133, 0.685], ["O", 0.4099, 0.346, 0.74], ["Ga", 0.7161, 0.5095, 0.7157], ["O", 0.9115, 0.1155, 0.783], ["O", 0.3143, 0.8285, 0.9237], ["O", 0.1772, 0.3441, 0.6062], ["O", 0.2129, 0.5091, 0.6546], ["O", 0.2939, 0.223, 0.6946], ["O", 0.2002, 0.8961, 0.7672], ["O", 0.5421, 0.8144, 0.9289], ["Ga", 0.8312, 0.861, 0.6249], ["O", 0.9974, 0.5431, 0.6048], ["Ga", 0.878, 0.268, 0.8481], ["O", 0.2904, 0.9276, 0.8165], ["Ga", 0.9388, 0.4684, 0.7586], ["O", 0.0085, 0.3624, 0.8174], ["O", 0.0372, 0.3697, 0.6917], ["P", 0.6368, 0.7132, 0.6714], ["O", 0.5059, 0.4717, 0.9664], ["O", 0.592, 0.7379, 0.7397], ["O", 0.8932, 0.6289, 0.6995], ["O", 0.1427, 0.8149, 0.6031], ["Ga", 0.3516, 0.501, 0.6301], ["Ga", 0.5074, 0.8353, 0.6233], ["O", 0.3665, 0.1996, 0.9662], ["O", 0.4982, 0.9865, 0.8874], ["P", 0.3821, 0.5714, 0.7925], ["P", 0.9828, 0.4933, 0.8196], ["O", 0.6828, 0.8708, 0.6851], ["O", 0.9833, 0.0084, 0.9673], ["O", 0.1358, 0.8493, 0.7085], ["O", 0.0289, 0.3585, 0.7574], ["O", 0.5076, 0.3341, 0.9218], ["O", 0.1167, 0.6415, 0.8201], ["O", 0.0745, 0.9562, 0.8042], ["O", 0.8607, 0.6648, 0.9664], ["O", 0.4922, 0.5158, 0.6047], ["P", 0.594, 0.9946, 0.8619], ["P", 0.4291, 0.8251, 0.9434], ["O", 0.1663, 0.3358, 0.965], ["O", 0.5907, 0.9773, 0.6498], ["O", 0.2662, 0.7673, 0.8722], ["O", 0.2982, 0.552, 0.7051], ["O", 0.6967, 0.5755, 0.7498], ["Ga", 0.0257, 0.1772, 0.625], ["O", 0.0003, 0.5317, 0.9666], ["O", 0.5646, 0.3436, 0.7011], ["O", 0.9447, 0.1568, 0.8632]]}, "structure_after_r2scan": {"lattice_angstrom": [[9.228, 5.328, 0.0], [-9.228, 5.328, 0.0], [0.0, 0.0, 48.003]], "sites_fractional": [["Si", 0.9988, 0.5044, 0.5707], ["Si", 0.1659, 0.8332, 0.5691], ["Si", 0.9979, 0.9983, 0.57], ["Si", 0.1688, 0.3365, 0.5716], ["Si", 0.3339, 0.6659, 0.5713], ["Si", 0.3305, 0.1664, 0.57], ["Si", 0.4968, 0.4998, 0.5719], ["Si", 0.6676, 0.8352, 0.5695], ["Si", 0.4975, 0.9983, 0.5704], ["Si", 0.6591, 0.3265, 0.5728], ["Si", 0.8346, 0.6669, 0.5692], ["Si", 0.8401, 0.1694, 0.573], ["C", 0.1678, 0.667, 0.5577], ["C", 0.3322, 0.9992, 0.5572], ["C", 0.1632, 0.1669, 0.5581], ["C", 0.3321, 0.5005, 0.5577], ["C", 0.4993, 0.8326, 0.5579], ["C", 0.4987, 0.3341, 0.5579], ["C", 0.6674, 0.667, 0.5584], ["C", 0.8337, 0.0011, 0.5575], ["C", 0.6685, 0.1649, 0.5591], ["C", 0.8285, 0.4964, 0.5585], ["C", 0.0, 0.8341, 0.5567], ["C", 0.0019, 0.3382, 0.5589], ["Si", 0.1672, 0.6662, 0.5183], ["Si", 0.3332, 0.9997, 0.5181], ["Si", 0.1659, 0.1669, 0.5186], ["Si", 0.3325, 0.4996, 0.5186], ["Si", 0.4998, 0.8332, 0.5184], ["Si", 0.5, 0.3338, 0.5188], ["Si", 0.6668, 0.6662, 0.5185], ["Si", 0.8333, 0.0005, 0.5184], ["Si", 0.6674, 0.1664, 0.5192], ["Si", 0.8315, 0.4983, 0.5187], ["Si", 0.0001, 0.8339, 0.5178], ["Si", 0.0004, 0.3345, 0.519], ["C", 0.1667, 0.5, 0.5054], ["C", 0.3333, 0.8333, 0.5054], ["C", 0.1667, 1.0, 0.5054], ["C", 0.3333, 0.3333, 0.5054], ["C", 0.5, 0.6667, 0.5054], ["C", 0.5, 0.1667, 0.5054], ["C", 0.6667, 0.5, 0.5054], ["C", 0.8333, 0.8333, 0.5054], ["C", 0.6667, 1.0, 0.5054], ["C", 0.8333, 0.3333, 0.5054], ["C", 0.0, 0.6667, 0.5054], ["C", 0.0, 0.1667, 0.5054], ["Si", 0.1667, 0.5, 0.466], ["Si", 0.3333, 0.8333, 0.466], ["Si", 0.1667, 1.0, 0.466], ["Si", 0.3333, 0.3333, 0.466], ["Si", 0.5, 0.6667, 0.466], ["Si", 0.5, 0.1667, 0.466], ["Si", 0.6667, 0.5, 0.466], ["Si", 0.8333, 0.8333, 0.466], ["Si", 0.6667, 1.0, 0.466], ["Si", 0.8333, 0.3333, 0.466], ["Si", 0.0, 0.6667, 0.466], ["Si", 0.0, 0.1667, 0.466], ["C", 0.1667, 0.6667, 0.4528], ["C", 0.3333, 0.0, 0.4528], ["C", 0.1667, 0.1667, 0.4528], ["C", 0.3333, 0.5, 0.4528], ["C", 0.5, 0.8333, 0.4528], ["C", 0.5, 0.3333, 0.4528], ["C", 0.6667, 0.6667, 0.4528], ["C", 0.8333, 0.0, 0.4528], ["C", 0.6667, 0.1667, 0.4528], ["C", 0.8333, 0.5, 0.4528], ["C", 0.0, 0.8333, 0.4528], ["C", 0.0, 0.3333, 0.4528], ["Si", 0.1667, 0.6667, 0.4135], ["Si", 0.3333, 0.0, 0.4135], ["Si", 0.1667, 0.1667, 0.4135], ["Si", 0.3333, 0.5, 0.4135], ["Si", 0.5, 0.8333, 0.4135], ["Si", 0.5, 0.3333, 0.4135], ["Si", 0.6667, 0.6667, 0.4135], ["Si", 0.8333, 0.0, 0.4135], ["Si", 0.6667, 0.1667, 0.4135], ["Si", 0.8333, 0.5, 0.4135], ["Si", 0.0, 0.8333, 0.4135], ["Si", 0.0, 0.3333, 0.4135], ["C", 1.0, 0.5, 0.4005], ["C", 0.1667, 0.8333, 0.4005], ["C", 0.0, 0.0, 0.4005], ["C", 0.1667, 0.3333, 0.4005], ["C", 0.3333, 0.6667, 0.4005], ["C", 0.3333, 0.1667, 0.4005], ["C", 0.5, 0.5, 0.4005], ["C", 0.6667, 0.8333, 0.4005], ["C", 0.5, 1.0, 0.4005], ["C", 0.6667, 0.3333, 0.4005], ["C", 0.8333, 0.6667, 0.4005], ["C", 0.8333, 0.1667, 0.4005], ["Si", 1.0, 0.5, 0.3611], ["Si", 0.1667, 0.8333, 0.3611], ["Si", 0.0, 0.0, 0.3611], ["Si", 0.1667, 0.3333, 0.3611], ["Si", 0.3333, 0.6667, 0.3611], ["Si", 0.3333, 0.1667, 0.3611], ["Si", 0.5, 0.5, 0.3611], ["Si", 0.6667, 0.8333, 0.3611], ["Si", 0.5, 1.0, 0.3611], ["Si", 0.6667, 0.3333, 0.3611], ["Si", 0.8333, 0.6667, 0.3611], ["Si", 0.8333, 0.1667, 0.3611], ["C", 0.1667, 0.6667, 0.3479], ["C", 0.3333, 0.0, 0.3479], ["C", 0.1667, 0.1667, 0.3479], ["C", 0.3333, 0.5, 0.3479], ["C", 0.5, 0.8333, 0.3479], ["C", 0.5, 0.3333, 0.3479], ["C", 0.6667, 0.6667, 0.3479], ["C", 0.8333, 0.0, 0.3479], ["C", 0.6667, 0.1667, 0.3479], ["C", 0.8333, 0.5, 0.3479], ["C", 0.0, 0.8333, 0.3479], ["C", 0.0, 0.3333, 0.3479], ["H", 0.1667, 0.6667, 0.3256], ["H", 0.3333, 0.0, 0.3256], ["H", 0.1667, 0.1667, 0.3256], ["H", 0.3333, 0.5, 0.3256], ["H", 0.5, 0.8333, 0.3256], ["H", 0.5, 0.3333, 0.3256], ["H", 0.6667, 0.6667, 0.3256], ["H", 0.8333, 0.0, 0.3256], ["H", 0.6667, 0.1667, 0.3256], ["H", 0.8333, 0.5, 0.3256], ["H", 0.0, 0.8333, 0.3256], ["H", 0.0, 0.3333, 0.3256], ["Si", 0.9991, 0.503, 0.0005], ["Si", 0.161, 0.8294, 0.0002], ["Si", 0.9987, 0.0015, 0.0013], ["Si", 0.1664, 0.3346, 0.9987], ["Si", 0.3347, 0.6711, 0.9995], ["Si", 0.3377, 0.1706, 1.0], ["Si", 0.501, 0.4961, 0.0001], ["Si", 0.675, 0.837, 0.0012], ["Si", 0.4971, 0.993, 0.9981], ["Si", 0.663, 0.3326, 0.0007], ["Si", 0.8356, 0.6658, 0.0003], ["Si", 0.8321, 0.1616, 0.0005], ["C", 0.1676, 0.6669, 0.0136], ["C", 0.3319, 0.9983, 0.0112], ["C", 0.1687, 0.1689, 0.0121], ["C", 0.334, 0.5016, 0.0113], ["C", 0.5034, 0.8329, 0.0128], ["C", 0.4998, 0.3328, 0.015], ["C", 0.6673, 0.6651, 0.0122], ["C", 0.8354, 0.0016, 0.0156], ["C", 0.6641, 0.1637, 0.0114], ["C", 0.8314, 0.4978, 0.0136], ["C", 0.9989, 0.8345, 0.0137], ["C", 0.9991, 0.3339, 0.0117], ["Si", 0.1669, 0.6667, 0.0525], ["Si", 0.333, 0.9995, 0.0517], ["Si", 0.1672, 0.1673, 0.052], ["Si", 0.3333, 0.5003, 0.0517], ["Si", 0.5007, 0.8334, 0.0522], ["Si", 0.4999, 0.3333, 0.0531], ["Si", 0.6669, 0.6661, 0.0522], ["Si", 0.8336, 0.0002, 0.0535], ["Si", 0.6657, 0.1655, 0.0518], ["Si", 0.8327, 0.4994, 0.0526], ["Si", 0.9996, 0.8335, 0.0526], ["Si", 0.9998, 0.3335, 0.0519], ["C", 0.1667, 0.5, 0.0655], ["C", 0.3333, 0.8333, 0.0655], ["C", 0.1667, 1.0, 0.0655], ["C", 0.3333, 0.3333, 0.0655], ["C", 0.5, 0.6667, 0.0655], ["C", 0.5, 0.1667, 0.0655], ["C", 0.6667, 0.5, 0.0655], ["C", 0.8333, 0.8333, 0.0655], ["C", 0.6667, 1.0, 0.0655], ["C", 0.8333, 0.3333, 0.0655], ["C", 0.0, 0.6667, 0.0655], ["C", 0.0, 0.1667, 0.0655], ["Si", 0.1667, 0.5, 0.1049], ["Si", 0.3333, 0.8333, 0.1049], ["Si", 0.1667, 1.0, 0.1049], ["Si", 0.3333, 0.3333, 0.1049], ["Si", 0.5, 0.6667, 0.1049], ["Si", 0.5, 0.1667, 0.1049], ["Si", 0.6667, 0.5, 0.1049], ["Si", 0.8333, 0.8333, 0.1049], ["Si", 0.6667, 1.0, 0.1049], ["Si", 0.8333, 0.3333, 0.1049], ["Si", 0.0, 0.6667, 0.1049], ["Si", 0.0, 0.1667, 0.1049], ["C", 0.1667, 0.6667, 0.118], ["C", 0.3333, 0.0, 0.118], ["C", 0.1667, 0.1667, 0.118], ["C", 0.3333, 0.5, 0.118], ["C", 0.5, 0.8333, 0.118], ["C", 0.5, 0.3333, 0.118], ["C", 0.6667, 0.6667, 0.118], ["C", 0.8333, 0.0, 0.118], ["C", 0.6667, 0.1667, 0.118], ["C", 0.8333, 0.5, 0.118], ["C", 0.0, 0.8333, 0.118], ["C", 0.0, 0.3333, 0.118], ["Si", 0.1667, 0.6667, 0.1574], ["Si", 0.3333, 0.0, 0.1574], ["Si", 0.1667, 0.1667, 0.1574], ["Si", 0.3333, 0.5, 0.1574], ["Si", 0.5, 0.8333, 0.1574], ["Si", 0.5, 0.3333, 0.1574], ["Si", 0.6667, 0.6667, 0.1574], ["Si", 0.8333, 0.0, 0.1574], ["Si", 0.6667, 0.1667, 0.1574], ["Si", 0.8333, 0.5, 0.1574], ["Si", 0.0, 0.8333, 0.1574], ["Si", 0.0, 0.3333, 0.1574], ["C", 1.0, 0.5, 0.1704], ["C", 0.1667, 0.8333, 0.1704], ["C", 0.0, 0.0, 0.1704], ["C", 0.1667, 0.3333, 0.1704], ["C", 0.3333, 0.6667, 0.1704], ["C", 0.3333, 0.1667, 0.1704], ["C", 0.5, 0.5, 0.1704], ["C", 0.6667, 0.8333, 0.1704], ["C", 0.5, 1.0, 0.1704], ["C", 0.6667, 0.3333, 0.1704], ["C", 0.8333, 0.6667, 0.1704], ["C", 0.8333, 0.1667, 0.1704], ["Si", 1.0, 0.5, 0.2098], ["Si", 0.1667, 0.8333, 0.2098], ["Si", 0.0, 0.0, 0.2098], ["Si", 0.1667, 0.3333, 0.2098], ["Si", 0.3333, 0.6667, 0.2098], ["Si", 0.3333, 0.1667, 0.2098], ["Si", 0.5, 0.5, 0.2098], ["Si", 0.6667, 0.8333, 0.2098], ["Si", 0.5, 1.0, 0.2098], ["Si", 0.6667, 0.3333, 0.2098], ["Si", 0.8333, 0.6667, 0.2098], ["Si", 0.8333, 0.1667, 0.2098], ["C", 0.1667, 0.6667, 0.2229], ["C", 0.3333, 0.0, 0.2229], ["C", 0.1667, 0.1667, 0.2229], ["C", 0.3333, 0.5, 0.2229], ["C", 0.5, 0.8333, 0.2229], ["C", 0.5, 0.3333, 0.2229], ["C", 0.6667, 0.6667, 0.2229], ["C", 0.8333, 0.0, 0.2229], ["C", 0.6667, 0.1667, 0.2229], ["C", 0.8333, 0.5, 0.2229], ["C", 0.0, 0.8333, 0.2229], ["C", 0.0, 0.3333, 0.2229], ["H", 0.1667, 0.6667, 0.2452], ["H", 0.3333, 0.0, 0.2452], ["H", 0.1667, 0.1667, 0.2452], ["H", 0.3333, 0.5, 0.2452], ["H", 0.5, 0.8333, 0.2452], ["H", 0.5, 0.3333, 0.2452], ["H", 0.6667, 0.6667, 0.2452], ["H", 0.8333, 0.0, 0.2452], ["H", 0.6667, 0.1667, 0.2452], ["H", 0.8333, 0.5, 0.2452], ["H", 0.0, 0.8333, 0.2452], ["H", 0.0, 0.3333, 0.2452], ["O", 0.0048, 0.693, 0.6479], ["O", 0.6903, 0.9084, 0.8761], ["P", 0.3022, 0.2141, 0.6614], ["O", 0.8902, 0.4107, 0.8505], ["P", 0.8418, 0.9999, 0.9527], ["O", 0.3928, 0.3678, 0.6514], ["O", 0.331, 0.1043, 0.7904], ["Ga", 0.2875, 0.2294, 0.7741], ["O", 0.6396, 0.3028, 0.6064], ["O", 0.2615, 0.974, 0.8897], ["P", 0.3216, 0.8791, 0.8914], ["O", 0.7545, 0.1246, 0.6863], ["O", 0.5472, 0.5831, 0.7892], ["O", 0.0608, 0.5802, 0.7394], ["P", 0.9776, 0.1473, 0.761], ["O", 0.3817, 0.1285, 0.6553], ["O", 0.363, 0.6074, 0.8188], ["O", 0.8525, 0.0185, 0.6501], ["O", 0.0212, 0.3293, 0.9217], ["Ga", 0.9005, 0.907, 0.8027], ["Ga", 0.8703, 0.2291, 0.7156], ["O", 0.9034, 0.858, 0.8799], ["O", 0.9958, 0.6604, 0.9219], ["O", 0.8011, 0.887, 0.8336], ["P", 0.6597, 0.6488, 0.7643], ["O", 0.8008, 0.7663, 0.7762], ["Ga", 0.2846, 0.886, 0.736], ["O", 0.1294, 0.8017, 0.9665], ["O", 0.5812, 0.5853, 0.692], ["P", 0.0397, 0.6408, 0.7118], ["O", 0.4812, 0.9625, 0.9642], ["O", 0.3463, 0.6714, 0.606], ["O", 0.1162, 0.5963, 0.6883], ["O", 0.4056, 0.8237, 0.7276], ["P", 0.7205, 0.9985, 0.668], ["O", 0.3204, 0.5635, 0.7671], ["O", 0.3337, 0.6925, 0.9654], ["P", 0.848, 0.9369, 0.8646], ["O", 0.6868, 0.1162, 0.8517], ["O", 0.8735, 0.1761, 0.606], ["P", 0.9956, 0.6644, 0.9518], ["O", 0.8484, 0.0064, 0.9229], ["O", 0.7163, 0.8598, 0.968], ["O", 0.3761, 0.0774, 0.725], ["P", 0.165, 0.3822, 0.9331], ["O", 0.8771, 0.0866, 0.7352], ["Ga", 0.474, 0.1526, 0.6216], ["O", 0.3105, 0.4685, 0.9222], ["O", 0.3084, 0.3688, 0.7982], ["P", 0.0059, 0.68, 0.6181], ["O", 0.4795, 0.9849, 0.6049], ["P", 0.4095, 0.2273, 0.7175], ["O", 0.4939, 0.6786, 0.6505], ["Ga", 0.4062, 0.6617, 0.7347], ["O", 0.9863, 0.9911, 0.6052], ["O", 0.8941, 0.4538, 0.7973], ["O", 0.5023, 0.8622, 0.8396], ["P", 0.5048, 0.3345, 0.9517], ["O", 0.1114, 0.132, 0.7563], ["O", 0.8292, 0.1298, 0.9669], ["Ga", 0.3011, 0.7379, 0.8355], ["O", 0.1441, 0.1464, 0.6519], ["O", 0.6686, 0.841, 0.6044], ["O", 0.6387, 0.3323, 0.9667], ["P", 0.2219, 0.942, 0.7968], ["O", 0.7483, 0.7191, 0.6521], ["O", 0.3246, 0.1531, 0.6031], ["O", 0.8003, 0.3303, 0.7359], ["O", 0.8665, 0.6862, 0.6043], ["P", 0.169, 0.4804, 0.6871], ["O", 0.3962, 0.3104, 0.7419], ["Ga", 0.7205, 0.4453, 0.7233], ["O", 0.899, 0.0664, 0.7871], ["O", 0.3141, 0.8276, 0.9242], ["O", 0.1763, 0.3377, 0.6064], ["O", 0.2003, 0.4718, 0.6563], ["O", 0.2941, 0.2131, 0.6945], ["O", 0.1929, 0.8571, 0.7692], ["O", 0.5404, 0.8099, 0.9296], ["Ga", 0.8266, 0.854, 0.6255], ["O", 0.9961, 0.5395, 0.6051], ["Ga", 0.8854, 0.2285, 0.8512], ["O", 0.2904, 0.8913, 0.818], ["Ga", 0.9465, 0.4278, 0.7635], ["O", 0.0159, 0.33, 0.8212], ["O", 0.0395, 0.3355, 0.6958], ["P", 0.62, 0.6951, 0.6707], ["O", 0.5061, 0.4709, 0.9663], ["O", 0.5949, 0.7031, 0.7425], ["O", 0.8808, 0.5779, 0.7037], ["O", 0.1409, 0.8111, 0.6036], ["Ga", 0.3488, 0.4901, 0.6308], ["Ga", 0.5022, 0.828, 0.6238], ["O", 0.3662, 0.1995, 0.9661], ["O", 0.4973, 0.9673, 0.8867], ["P", 0.3772, 0.5323, 0.794], ["P", 0.9838, 0.4567, 0.8239], ["O", 0.6728, 0.8543, 0.6847], ["O", 0.9819, 0.0091, 0.9673], ["O", 0.121, 0.804, 0.7122], ["O", 0.0261, 0.3105, 0.7615], ["O", 0.5073, 0.3324, 0.9218], ["O", 0.1134, 0.6071, 0.8241], ["O", 0.0791, 0.9286, 0.8068], ["O", 0.8596, 0.6633, 0.9663], ["O", 0.4893, 0.5124, 0.6048], ["P", 0.5934, 0.9622, 0.8624], ["P", 0.428, 0.8228, 0.9437], ["O", 0.163, 0.3356, 0.9646], ["O", 0.5927, 0.9734, 0.6498], ["O", 0.2663, 0.7415, 0.874], ["O", 0.2982, 0.5285, 0.7061], ["O", 0.6872, 0.5289, 0.7533], ["Ga", 0.0255, 0.1712, 0.6256], ["O", 0.9986, 0.5296, 0.9666], ["O", 0.5602, 0.3138, 0.7043], ["O", 0.9435, 0.1066, 0.8642]]}, "definitions": "The barrier for holes is the channel's valence edge less the insulator's, and that for electrons is the insulator's conduction edge less the channel's. By our own rule, the glass's valence edge passes over one filled level for every 20 anions, which in oxides usually puts it 0.2 to 0.7 eV under the highest, and with nitrogen can put it further. Its conduction edge passes over up to as many empty levels that are spread over fewer than ten atoms.", "run_times": ["r²SCAN and HSE06 on the channel's crystal (8 atoms): 8 s on 16 vCPUs (Intel Xeon).", "melt, quench and vibrations of the glass with PET-MAD, 6 runs (118 atoms): 2,053 to 2,282 s each on 4 vCPUs (AMD EPYC).", "r²SCAN relaxation of the glass in the DFT code, 6 runs (118 atoms): 238 to 796 s each on 16 vCPUs (AMD EPYC, Intel Xeon).", "levels of the glass in the DFT code, once with HSE06 and twice with dielectric-dependent PBE0, 6 runs (118 atoms): 282 to 841 s each on 16 vCPUs (AMD EPYC, Intel Xeon).", "melt and quench of the insulator on the channel with PET-MAD, 10 runs (285 atoms): 935 to 1,961 s each on 16 vCPUs (AMD EPYC).", "r²SCAN relaxation of the stack in the DFT code, 10 runs (381 atoms): 214 to 496 s each on 16 vCPUs (AMD EPYC, Intel Xeon)."]}